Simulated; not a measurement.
{"formula": "HfZrZn6", "space_group": "P-6m2", "property": "surface energy and work function", "of": {"face": "(0 0 0 1)", "terminations": ["HfZn3, with ZrZn3 at 2.16 Å beneath it as cut", "ZrZn3, with HfZn3 at 2.16 Å beneath it as cut"]}, "method": {"name": "r²SCAN on a slab", "program": "dft", "known_error": "In our r²SCAN tests, work functions were 0.2 eV too low on average and up to 0.7 (37 faces of 16 crystals), and five elements' mean surface energies within 21% of measurement; compounds' are untested."}, "notes": ["The surface stress is rough: in our test on one face of a metal, it went from 0.8 to 1.9 N/m with the mesh and the thickness.", "The cut breaks 20.5 Zn–Zn (2.68 Å), 10.2 Hf–Zn (2.79 Å) and 10.2 Zr–Zn (2.80 Å) bonds per nm², for the two new faces together.", "The slab's two sides differ, so its energy and stress are their means, and any pair of numbers is in the order of the terminations.", "The slab is bare and stoichiometric. A learned potential (PET-OMat) chose its cut and starting positions, from which r²SCAN relaxed it, with its middle held. A reconstruction may have been missed, and no other thickness was tried.", "The values leave out spin–orbit coupling."], "structure": {"cell": {"a": 5.818, "c": 4.319}, "sites": [["Hf", "1a", 0, 0, 0], ["Zr", "1d", "1/3", "2/3", 0.5], ["Zn", "3j", 0.5104, 0.4896, 0], ["Zn", "3k", 0.8247, 0.1753, 0.5]], "relaxed_in": "r²SCAN", "starting_structure": "a calculated one, made by putting other elements into a structure from the Materials Project or the Crystallography Open Database and relaxing it with the learned potential PET-OMat", "slab": {"atoms": 24, "thickness_A": 13.0, "surface_cell": {"a": 5.82, "b": 5.82, "gamma": 120.0}}}, "values": {"mean_surface_energy_J_per_m2": 1.56, "work_function_eV": [3.95, 3.83], "mean_tensile_surface_stress_averaged_over_directions_N_per_m": 1.4, "outer_atoms_move_out_from_slab_middle_A": [{"Hf": -0.2, "Zn": 0.07}, {"Zr": -0.13, "Zn": 0.03}]}, "ground_state": {"method": "r²SCAN", "program": "dft", "energy_above_hull_meV_per_atom": 8, "magnetic_order": "none"}, "run_times": {"this_property": ["The learned potential PET-OMat, first guess at the structure, which DFT may not use (8 atoms): 10 s on 4 vCPUs (AMD EPYC).", "The learned potential PET-OMat, screening and relaxations of candidate slabs, 3 runs (at most 112 atoms): from 22 s (1 face) to 3.0 min (12 faces) on 16 vCPUs (AMD EPYC), summing to 4.6 min.", "r²SCAN relaxation in a fixed cell, 4 runs (cell with vacuum): from 28 s (24 atoms, 49 k-points, 4 steps) to 2.0 min (32 atoms, 49 k-points, 5 steps) on 16 vCPUs (Intel Xeon), summing to 4.0 min.", "r²SCAN single point, 4 runs (cell with vacuum): from 13 s (24 atoms, 100 k-points) to 2.0 min (32 atoms, 100 k-points) on 16 vCPUs, summing to 4.8 min.", "r²SCAN single point, 3 runs (8 atoms): from 24 s (1,600 k-points) to 78 s (1,690 k-points) on 4 vCPUs (Intel Xeon), summing to 2.6 min.", "Together these used 3.8 vCPU-hours.", "These runs were for 4 cuts of its faces together."]}}